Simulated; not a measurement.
{"fragment": "SiClI2", "formula": "SiClI2", "face": "Ti₅Si₃(0001)", "about": "Part of a network of reactions for the thermal atomic layer deposition of Ti5Si3 on itself. The slab was cut from the crystal at rev-vdW-DF2's lattice (a = 7.444, c = 5.105 Å), and is 7.7 Å thick, with its lowest 53% of atoms held and Si and Ti outermost. In rev-vdW-DF2 it had the lowest surface energy of 13 endings of 3 low-index faces that aren't polar, each in its smallest cell, at chemical potentials midway between those of the film's equilibria with its two neighbouring solids. It's a magnet in rev-vdW-DF2, with up to 0.3 μB on an atom, and the learned potentials that proposed its structures take no spin. In rev-vdW-DF2's tests of this slab with Cl, CO and an adatom, a finer k-mesh than the energies' moved an energy of adsorption by up to 0.005 eV (0.2%), and more held layers by 0.08 eV (3.8%), where the percentages are of those energies' mean size. The moments lie in the slab's held underside, and the calculated crystal has none. They vary by a few μB a cell with the method and the k-mesh, at little cost in energy. r²SCAN+rVV10 would make the clean slab a stronger magnet, and 10 meV an atom lower than without spin, but that state isn't used.", "method": "Plane-wave PAW DFT. rev-vdW-DF2 made the structures and vibrations, from starts that learned potentials proposed, and r²SCAN+rVV10, optB88-vdW and RPBE are single points on those structures. optB88-vdW is close kin to rev-vdW-DF2, so their agreement shows little, and RPBE has no dispersion, so it binds large fragments too weakly. A star marks what is adsorbed. Each fragment is alone in its cell on a clean face, where a film that grows is crowded and rough. Energies are electronic, with no zero-point energy unless they say so. The slab is Ti54Si36, with its lowest 48 atoms held, in a cell of 1.44 nm² by 25 Å, with a dipole correction. Its k-mesh is 2×2 shifted for structures and 3×3 shifted for energies, which are extrapolated from a Gaussian smearing of 0.2 eV. Each energy had a search for lower electronic states. rev-vdW-DF2's also tested for a magnet, and the other methods have spin only where it found one. Free molecules and solids were relaxed in rev-vdW-DF2 too, in cells and meshes of their own, and each method has one cutoff for them and the slab. Atoms count as bonded within 1.22 times the sum of their covalent radii plus 0.1 Å, and hollows of different stacking aren't told apart. Wavenumbers are with the slab held still, so by the reduced mass the stretch of a bond to one of its atoms is too low, by up to about half where that atom is much the lighter.", "search": "The learned potential PET-MAD relaxed 112 starts, which were made by docking it at random sites. It then tried 64 changes to the lowest. Another learned potential relaxed 144 more starts. DFT relaxed 3 of the proposed structures.", "known_errors": ["Against 9 binding energies of H, O and small molecules on Ru, Rh and Ir, derived from measurements, the mean absolute error was 0.33 eV (29% of the mean size) in rev-vdW-DF2, 0.49 (43%) in r²SCAN+rVV10, 0.33 (29%) in optB88-vdW and 0.29 (25%) in RPBE. In rev-vdW-DF2, all of them were too strong. RPBE's error is mostly that of NH₃ and two alkanes, which it binds too weakly or not at all. In rev-vdW-DF2, 7 differences between them of over 0.2 eV (0.61 on average) were 25% off, and 100% had the right sign. So rev-vdW-DF2 missed our pass mark (0.2 eV and 25%, with differences under 50% off and 85% right in sign). Trends between faces are barely tested. No measured case had a halogen, a precursor or a large ligand, or was on Mo or a compound.", "A random 75 early fragments were searched again, about three times as hard and from another seed. In rev-vdW-DF2 that found a state over 0.1 eV lower (3% of a mean formation energy) in 6 of them, by at most 0.8 eV. The larger ones among them had had about 50 to 65 starts on PET-MAD, where later ones have 112."], "first_starts_that_became_something_else_on_PET-MAD": {"Cl* + 2 I* + Si*": 29, "SiClI* + I*": 25, "SiI2* + Cl*": 8, "SiCl* + 2 I*": 2, "others": 1}, "formation_energy_eV": {"reaction": "HCl(g) + SiH4(g) + 2 HI(g) → SiClI2* + 3.5 H2(g)", "rev-vdW-DF2": -5.4, "r²SCAN+rVV10": -5.52, "optB88-vdW": -5.38, "RPBE": -3.76, "range": "1.76 eV, 35% of their mean size (0.14 eV without RPBE)", "signs": "agree"}, "in_rev-vdW-DF2": {"bonded": "Cl to 1 Ti; Si to 3 Ti; I to 1 Ti (×2)", "bonds_to_the_slab_Å": {"Cl1–Ti(s)": [2.6], "Si2–Ti(s)": [2.59, 2.59, 2.6], "I3–Ti(s)": [2.96], "I4–Ti(s)": [2.96]}, "own_bonds_Å": {"Cl1–Si2": 2.18, "Si2–I3": 2.57, "Si2–I4": 2.57}, "bader_charge_e": -0.92, "bader_charges_e": {"Cl1": -0.72, "Si2": 0.6, "I3": -0.4, "I4": -0.4}, "work_function_eV": {"clean": 4.54, "with_it": 4.53}, "d_band_centre_of_the_bonded_atoms_when_clean_eV": 0.95, "moment_of_the_cell_μB": {"clean": 2.07, "with_it": 1.85}, "largest_move_of_a_slab_atom_Å": 0.12, "wavenumbers_cm-1": "39 43 52 71 86 97 114 150 171 296 309 396", "structure_Å": "Cl1 0.00 0.00 2.51; Si2 -1.74 -1.01 1.67; I3 -3.69 0.20 2.85; I4 -1.68 -3.29 2.85; Ti(s) -0.09 -0.05 -0.09; Ti(s) -1.74 -2.91 -0.08; Ti(s) -3.39 -0.06 -0.08"}, "doubts": ["Some of these results are doubtful; see the notes after them."], "notes_on_the_results": {"doubts": ["It has no spin in r²SCAN+rVV10, which would make the slab a stronger magnet. Its energy includes rev-vdW-DF2's change with spin less the clean slab's, of -0.01 eV.", "It had the program's warning on its electronic state: unconfirmed state.", "In DFT 2 of its 3 starts didn't stay whole, and the lowest of those became Cl* + 2 I* + Si*, so this minimum may be a high and short-lived one, whose energy is no guide to how strongly the face binds it."]}, "run_times": ["a search for a fragment's poses with the learned potential PET-MAD (94 atoms): 716 s on 16 vCPUs (Intel Xeon).", "relaxations with a learned potential, and not DFT (94 atoms): 14 s on one shared H100.", "rev-vdW-DF2 relaxation of a slab, 4 runs (90 to 94 atoms): 360 to 2,855 s each on 16 vCPUs (AMD EPYC, Intel Xeon).", "rev-vdW-DF2 single point on a slab, with a search for lower electronic states, 5 runs (90 to 94 atoms): 38 to 9,352 s each on 16 vCPUs (AMD EPYC, Intel Xeon).", "r²SCAN+rVV10 single point on a slab, with a search for lower electronic states, 2 runs (90 to 94 atoms): 334 to 496 s each on 16 vCPUs (Intel Xeon).", "optB88-vdW single point on a slab, with a search for lower electronic states, 2 runs (90 to 94 atoms): 889 to 5,663 s each on 16 vCPUs (AMD EPYC, Intel Xeon).", "RPBE single point on a slab, with a search for lower electronic states, 2 runs (90 to 94 atoms): 1,175 to 2,136 s each on 16 vCPUs (AMD EPYC, Intel Xeon).", "rev-vdW-DF2 force constants of an adsorbate by finite differences in the DFT code (94 atoms): 3,516 s on 16 vCPUs (Intel Xeon)."]}